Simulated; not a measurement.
{"series": "Ta in conducting borides, oxides and phosphides, on a metal's site", "what_changes": "the host", "about": "These values are gathered from the members' own records, and the series may have further members that aren't given here. A pair of members is compared in the methods that have both. The methods disagree on it if two put it in opposite orders, each by more than any stated margin, and it's otherwise too close to tell if one is within that margin. Signs are counted likewise. A percentage is null where the mean size is within the margin. Agreement between methods doesn't show that they're right.", "quantities": [{"quantity": "the solution energy from the guest's element, with the replaced atom going to its own pure element, in eV", "methods_and_checks": [{"for": ["TiB₂ (Ti site)", "ZrB₂ (Zr site)", "NbB₂ (Nb site)", "MoP (Mo site)", "HfB₂ (Hf site)", "IrO₂ (Ir site)"], "about": "Calculated in the DFT code at 0 K, at r²SCAN's structures, which began from a learned potential's search. The other methods are single points. These solution energies haven't been checked against measurements."}, {"for": ["RuO₂ (Ru site)"], "about": "The other methods are single points. These solution energies haven't been checked against measurements."}], "members": [{"member": "TiB₂ (Ti site)", "note": "Its own record lists a doubt.", "r²SCAN": 0.82, "PBEsol": 0.75, "RPBE": 0.71, "optB86b-vdW": 0.81}, {"member": "ZrB₂ (Zr site)", "note": "Its own record lists a doubt.", "r²SCAN": 1.01, "PBEsol": 0.9, "RPBE": 0.9, "optB86b-vdW": 0.98}, {"member": "NbB₂ (Nb site)", "note": "Its own record lists a doubt.", "r²SCAN": 0.19, "PBEsol": 0.18, "RPBE": 0.21, "optB86b-vdW": 0.2}, {"member": "MoP (Mo site)", "r²SCAN": -0.36, "PBEsol": -0.3, "RPBE": -0.31, "optB86b-vdW": -0.33}, {"member": "RuO₂ (Ru site)"}, {"member": "HfB₂ (Hf site)", "note": "Its own record lists a doubt.", "r²SCAN": 1.02, "PBEsol": 0.93, "RPBE": 0.89, "optB86b-vdW": 0.97}, {"member": "IrO₂ (Ir site)", "r²SCAN": -6.34, "PBEsol": -5.7, "RPBE": -5.94, "optB86b-vdW": -5.91}]}, {"quantity": "the migration barrier of the guest and a vacancy as a pair, along the easiest direction, in eV", "methods_and_checks": [{"for": ["TiB₂ (Ti site)", "ZrB₂ (Zr site)", "NbB₂ (Nb site)", "MoP (Mo site)", "HfB₂ (Hf site)", "IrO₂ (Ir site)"], "about": "Calculated in the DFT code at 0 K, at r²SCAN's structures, which began from a learned potential's search. The other methods are single points. In compounds, activation energies were on average 51% off the measured ones, and 9 of 10 were too high. That misses our mark for the values."}, {"for": ["RuO₂ (Ru site)"], "about": "The other methods are single points. In compounds, activation energies were on average 51% off the measured ones, and 9 of 10 were too high. That misses our mark for the values."}], "members": [{"member": "TiB₂ (Ti site)", "note": "Its own record lists a doubt.", "r²SCAN": 7.69, "PBEsol": 7.78, "RPBE": 7.35, "optB86b-vdW": 7.49}, {"member": "ZrB₂ (Zr site)", "note": "Its own record lists a doubt.", "r²SCAN": 6.94, "PBEsol": 7.12, "RPBE": 6.74, "optB86b-vdW": 6.86}, {"member": "NbB₂ (Nb site)", "note": "Its own record lists a doubt.", "r²SCAN": 6.23, "PBEsol": 6.54, "RPBE": 6.1, "optB86b-vdW": 6.21}, {"member": "MoP (Mo site)", "r²SCAN": 4.17, "PBEsol": 4.25, "RPBE": 3.97, "optB86b-vdW": 4.09}, {"member": "RuO₂ (Ru site)"}, {"member": "HfB₂ (Hf site)", "note": "Its own record lists a doubt.", "r²SCAN": 7.34, "PBEsol": 7.48, "RPBE": 7.03, "optB86b-vdW": 7.2}, {"member": "IrO₂ (Ir site)", "r²SCAN": 5.59, "PBEsol": 5.45, "RPBE": 4.84, "optB86b-vdW": 5.26}]}, {"quantity": "the activation energy at a fixed concentration of vacancies, in eV", "methods_and_checks": [{"for": ["TiB₂ (Ti site)", "ZrB₂ (Zr site)", "NbB₂ (Nb site)", "MoP (Mo site)", "HfB₂ (Hf site)", "IrO₂ (Ir site)"], "about": "Calculated in the DFT code at 0 K, at r²SCAN's structures, which began from a learned potential's search. The other methods are single points. In compounds, activation energies were on average 51% off the measured ones, and 9 of 10 were too high. That misses our mark for the values."}, {"for": ["RuO₂ (Ru site)"], "about": "The other methods are single points. In compounds, activation energies were on average 51% off the measured ones, and 9 of 10 were too high. That misses our mark for the values."}], "members": [{"member": "TiB₂ (Ti site)", "note": "Its own record lists a doubt.", "r²SCAN": 7.38, "PBEsol": 7.49, "RPBE": 7.07, "optB86b-vdW": 7.2}, {"member": "ZrB₂ (Zr site)", "note": "Its own record lists a doubt.", "r²SCAN": 6.57, "PBEsol": 6.75, "RPBE": 6.38, "optB86b-vdW": 6.5}, {"member": "NbB₂ (Nb site)", "note": "Its own record lists a doubt.", "r²SCAN": 6.17, "PBEsol": 6.49, "RPBE": 6.04, "optB86b-vdW": 6.15}, {"member": "MoP (Mo site)", "r²SCAN": 4.07, "PBEsol": 4.19, "RPBE": 3.88, "optB86b-vdW": 4.02}, {"member": "RuO₂ (Ru site)"}, {"member": "HfB₂ (Hf site)", "note": "Its own record lists a doubt.", "r²SCAN": 6.99, "PBEsol": 7.12, "RPBE": 6.69, "optB86b-vdW": 6.85}, {"member": "IrO₂ (Ir site)", "r²SCAN": 4.5, "PBEsol": 4.35, "RPBE": 3.8, "optB86b-vdW": 4.2}]}, {"quantity": "the binding energy of the lowest pair of the guest and a vacancy, positive where they attract, in eV", "methods_and_checks": [{"for": ["TiB₂ (Ti site)", "ZrB₂ (Zr site)", "NbB₂ (Nb site)", "MoP (Mo site)", "HfB₂ (Hf site)", "IrO₂ (Ir site)"], "about": "Calculated in the DFT code at 0 K, at r²SCAN's structures, which began from a learned potential's search. The other methods are single points. In compounds, activation energies were on average 51% off the measured ones, and 9 of 10 were too high. That misses our mark for the values."}, {"for": ["RuO₂ (Ru site)"], "about": "The other methods are single points. In compounds, activation energies were on average 51% off the measured ones, and 9 of 10 were too high. That misses our mark for the values."}], "members": [{"member": "TiB₂ (Ti site)", "note": "Its own record lists a doubt.", "r²SCAN": 0.3, "PBEsol": 0.29, "RPBE": 0.28, "optB86b-vdW": 0.28}, {"member": "ZrB₂ (Zr site)", "note": "Its own record lists a doubt.", "r²SCAN": 0.37, "PBEsol": 0.37, "RPBE": 0.36, "optB86b-vdW": 0.36}, {"member": "NbB₂ (Nb site)", "note": "Its own record lists a doubt.", "r²SCAN": 0.06, "PBEsol": 0.06, "RPBE": 0.06, "optB86b-vdW": 0.06}, {"member": "MoP (Mo site)", "r²SCAN": 0.1, "PBEsol": 0.06, "RPBE": 0.08, "optB86b-vdW": 0.08}, {"member": "RuO₂ (Ru site)"}, {"member": "HfB₂ (Hf site)", "note": "Its own record lists a doubt.", "r²SCAN": 0.35, "PBEsol": 0.36, "RPBE": 0.34, "optB86b-vdW": 0.35}, {"member": "IrO₂ (Ir site)", "r²SCAN": 1.09, "PBEsol": 1.1, "RPBE": 1.04, "optB86b-vdW": 1.05}]}]}